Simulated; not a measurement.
{"material": "amorphous Hf₅₇Si₃₄Sc₉ oxide", "family": "amorphous high-κ oxides", "design": {"base": "Hf", "second": "Si", "second_percent": 34, "third": "Sc", "third_percent": 9, "fourth": null, "fourth_percent": 0, "nitrogen": 0}, "nominal_atomic_percent": {"Hf": 19.29, "O": 66.16, "Sc": 3.05, "Si": 11.51}, "method": "One cell of this glass, which learned potentials quenched from the melt and DFT then relaxed. One cell's values scatter about the glass's. Springs kept the hot anions from pairing. So fast a quench leaves more disorder than a real glass has, and the composition may really crystallise or unmix. VASP then calculated the cells in r²SCAN+rVV10 at one k-point, without spin. A cell counts as relaxed if no force is over 0.15 eV/Å. A learned potential proposes how the ions follow a strain or a field, and directions in which it slides are pinned. That can leave one cell's modulus a fifth too high. The moduli are Voigt's averages, an upper bound. Neighbours are counted within 1.32 times the cation's usual distance to its three nearest anions, and their means are over the cations. The mean bond length averages each kind of bond's median. The formation energy is from the elements' crystals and molecules, whose runs had their own cutoff and k-meshes, with no correction. The electrons' responses are plain r²SCAN's. The spectrum is of independent electrons on a finer mesh, with the empty bands raised by HSE06's shift. Tauc's line is fitted where α is 30,000 to 200,000 per cm, and no gap is given where it ends well below the cells' lowest transitions. The index is at 633 nm, from ε∞ in a finite field, with that spectrum's dispersion.", "check_against_measurements": {"summary": "Against measurements on dense films and bulk glasses of oxides and oxynitrides, this method's mean error, and its root-mean-square error in a change, were: density 1% low and 5% (45 cases); Young's modulus 18% low and 21% (29 cases); index 1% high and 3% (34 cases); dielectric constant κ 3% low and 37% (76 cases); Tauc gap 13% low and 23% (31 cases, and 1 with no value). Over amorphous materials of all sorts, they were 1% high and 2% for 50 bond lengths, and 1% high and 13% for 53 coordination numbers. No formation energy or thermal conductivity was compared.", "properties": {"density": {"bar": "met", "least_change_taken_as_resolved": "12%"}, "Young's modulus": {"bar": "missed, with an error in a change of 21% (23% among films), against a bar of 11% and 64% for predicting no change", "least_change_taken_as_resolved": "26%"}, "refractive index": {"bar": "missed, with an error in a change of 4.1% among films, against a bar of 3.5% and 19% for predicting no change", "least_change_taken_as_resolved": "7%"}, "dielectric constant κ": {"bar": "missed, with an error in a change of 37% (45% among films), against a bar of 15% and 90% for predicting no change", "least_change_taken_as_resolved": "57%"}, "Tauc gap": {"bar": "missed, with an error in a change of 23%, against a bar of 9% and 39% for predicting no change", "least_change_taken_as_resolved": "26%"}, "mean bond length": {"bar": "missed, with an error in a change of 2.7% among films, against a bar of 2% and 22% for predicting no change", "least_change_taken_as_resolved": "4%"}, "mean coordination number": {"bar": "missed, with an error in a change of 13% (15% among films), against a bar of 10% and 69% for predicting no change", "least_change_taken_as_resolved": "17%"}}}, "atoms_in_the_cell": {"Hf": 19, "O": 66, "Sc": 4, "Si": 11}, "density_g_per_cm3": 6.379, "youngs_modulus_gpa": 113.132, "mean_coordination": 5.471, "mean_bond_length_angstrom": 1.981, "formation_energy_ev_per_atom": -3.462, "static_dielectric_constant": 12.009, "refractive_index": 1.879, "tauc_gap_ev": 5.815, "bulk_modulus_gpa": 83.329, "shear_modulus_gpa": 44.41, "electronic_dielectric_constant": 3.449, "hse06_gap_between_levels_at_gamma_ev": 5.59, "failures": [], "structure_from_the_learned_potential": {"cubic_cell_side_angstrom": 10.903, "positions_angstrom": {"Hf": [[10.67, 1.353, 2.332], [3.005, 6.136, 2.135], [7.579, 2.029, 1.906], [4.497, 8.464, 3.826], [1.8, 3.522, 10.578], [2.55, 5.403, 5.324], [1.159, 8.269, 10.74], [9.542, 2.864, 10.258], [6.4, 5.003, 0.434], [7.833, 1.824, 5.136], [7.909, 5.476, 8.311], [4.459, 4.711, 8.659], [9.838, 6.32, 5.514], [2.748, 9.927, 1.839], [4.333, 7.967, 10.557], [0.083, 4.728, 2.57], [0.627, 9.401, 3.989], [0.639, 5.822, 8.446], [3.975, 2.257, 6.058]], "O": [[9.053, 1.978, 3.422], [9.955, 5.922, 1.405], [2.51, 8.968, 6.607], [7.157, 10.877, 1.668], [0.07, 4.187, 9.641], [0.186, 10.164, 10.53], [5.043, 4.209, 5.391], [2.599, 6.877, 0.14], [7.356, 3.51, 6.151], [2.405, 4.754, 8.998], [7.878, 5.953, 6.209], [4.951, 0.84, 0.299], [5.146, 6.13, 10.12], [1.394, 5.935, 3.552], [10.541, 7.043, 10.126], [10.855, 3.019, 1.039], [5.144, 9.441, 5.406], [1.414, 0.311, 2.47], [8.062, 6.183, 10.257], [0.808, 5.724, 6.388], [8.438, 1.093, 6.952], [4.162, 8.282, 8.619], [3.647, 1.852, 4.056], [3.837, 6.636, 4.149], [8.627, 7.377, 3.882], [1.128, 10.616, 8.14], [2.656, 9.264, 3.808], [7.41, 6.01, 1.839], [3.928, 7.999, 1.851], [6.865, 9.977, 7.267], [9.922, 10.299, 3.042], [0.876, 10.693, 5.468], [8.899, 8.396, 0.824], [3.202, 4.224, 3.405], [6.586, 5.534, 4.203], [8.05, 3.517, 0.654], [5.926, 1.158, 5.952], [4.712, 10.318, 2.416], [4.84, 5.336, 1.766], [1.131, 8.574, 1.822], [6.35, 4.082, 9.476], [10.756, 8.029, 5.072], [5.823, 9.239, 0.134], [8.852, 9.773, 8.852], [2.546, 3.608, 6.069], [3.927, 3.311, 10.352], [3.351, 6.389, 6.991], [1.643, 1.547, 10.111], [6.429, 8.088, 3.148], [9.692, 6.191, 7.74], [5.707, 3.024, 1.358], [5.966, 5.454, 7.38], [7.319, 0.955, 9.239], [6.633, 2.533, 3.624], [3.069, 2.312, 1.56], [1.028, 2.791, 3.315], [7.479, 10.586, 4.676], [3.08, 0.669, 6.728], [1.783, 4.751, 1.245], [4.829, 2.922, 7.807], [10.139, 1.262, 9.255], [8.596, 3.653, 8.596], [9.225, 1.151, 0.84], [2.845, 9.507, 10.775], [1.623, 7.598, 8.625], [9.877, 4.844, 4.221]], "Sc": [[8.194, 9.338, 3.175], [6.833, 2.547, 8.126], [8.999, 10.189, 10.723], [5.252, 4.067, 3.377]], "Si": [[5.661, 10.488, 1.106], [4.421, 2.327, 0.62], [1.896, 10.496, 6.709], [6.514, 4.963, 5.843], [2.964, 7.837, 7.663], [6.276, 10.441, 5.842], [0.634, 0.465, 9.465], [7.293, 6.692, 3.273], [9.27, 6.875, 0.294], [2.647, 2.694, 3.141], [7.97, 10.867, 8.084]]}}, "structure_relaxed_by_dft": {"cubic_cell_side_angstrom": 10.872, "positions_angstrom": {"Hf": [[10.644, 1.334, 2.301], [2.981, 6.129, 2.129], [7.57, 2.03, 1.903], [4.492, 8.432, 3.826], [1.777, 3.516, 10.552], [2.539, 5.365, 5.305], [1.157, 8.248, 10.694], [9.492, 2.861, 10.201], [6.375, 4.977, 0.423], [7.841, 1.847, 5.115], [7.853, 5.488, 8.28], [4.418, 4.713, 8.632], [9.806, 6.314, 5.516], [2.761, 9.908, 1.823], [4.333, 7.942, 10.524], [0.075, 4.695, 2.574], [0.643, 9.366, 3.955], [0.618, 5.806, 8.425], [3.964, 2.238, 6.056]], "O": [[9.052, 1.983, 3.401], [9.916, 5.891, 1.414], [2.497, 8.914, 6.563], [7.151, 10.849, 1.666], [0.052, 4.178, 9.605], [0.189, 10.146, 10.525], [4.995, 4.194, 5.374], [2.599, 6.852, 0.135], [7.307, 3.502, 6.142], [2.378, 4.744, 8.976], [7.841, 5.939, 6.182], [4.927, 0.825, 0.286], [5.127, 6.113, 10.075], [1.38, 5.924, 3.546], [10.503, 7.016, 10.111], [10.826, 3.01, 1.017], [5.147, 9.414, 5.399], [1.428, 0.309, 2.482], [8.027, 6.164, 10.234], [0.8, 5.706, 6.374], [8.414, 1.115, 6.942], [4.16, 8.264, 8.589], [3.673, 1.858, 4.036], [3.828, 6.607, 4.143], [8.599, 7.349, 3.885], [1.133, 10.552, 8.124], [2.668, 9.248, 3.79], [7.384, 5.994, 1.824], [3.925, 7.989, 1.841], [6.863, 9.967, 7.261], [9.899, 10.272, 3.014], [0.866, 10.661, 5.445], [8.862, 8.375, 0.845], [3.172, 4.213, 3.402], [6.541, 5.515, 4.183], [8.021, 3.518, 0.651], [5.913, 1.172, 5.931], [4.717, 10.292, 2.415], [4.815, 5.312, 1.755], [1.143, 8.546, 1.816], [6.321, 4.072, 9.438], [10.732, 8.011, 5.059], [5.834, 9.2, 0.135], [8.864, 9.743, 8.832], [2.51, 3.564, 6.052], [3.913, 3.321, 10.327], [3.346, 6.344, 6.988], [1.663, 1.54, 10.076], [6.412, 8.072, 3.131], [9.643, 6.194, 7.719], [5.689, 2.999, 1.359], [5.924, 5.449, 7.355], [7.341, 0.961, 9.251], [6.635, 2.549, 3.62], [3.047, 2.303, 1.552], [1.011, 2.768, 3.306], [7.48, 10.577, 4.666], [3.082, 0.635, 6.7], [1.772, 4.743, 1.25], [4.806, 2.917, 7.79], [10.127, 1.269, 9.205], [8.554, 3.657, 8.56], [9.19, 1.158, 0.816], [2.844, 9.473, 10.728], [1.62, 7.581, 8.608], [9.842, 4.821, 4.228]], "Sc": [[8.176, 9.316, 3.156], [6.809, 2.543, 8.1], [8.963, 10.167, 10.705], [5.217, 4.04, 3.368]], "Si": [[5.661, 10.455, 1.1], [4.402, 2.318, 0.613], [1.884, 10.443, 6.683], [6.472, 4.956, 5.824], [2.961, 7.806, 7.639], [6.273, 10.427, 5.831], [0.642, 0.462, 9.436], [7.266, 6.669, 3.261], [9.227, 6.851, 0.312], [2.63, 2.674, 3.139], [7.982, 10.847, 8.074]]}}, "run_times": ["melt and quench on the learned potential PET-MAD-S 1.6 (with VASP's single points, to correct its pressure), 6 runs (98 to 101 atoms): 6,146 to 6,949 s each on 4 vCPUs (AMD EPYC).", "r²SCAN+rVV10 relaxation in VASP, 6 runs (98 to 101 atoms): 450 to 6,605 s each on 16 vCPUs (AMD EPYC).", "r²SCAN response to a field in VASP, 4 runs (98 to 101 atoms): 1,652 to 2,692 s each on 16 vCPUs (AMD EPYC).", "r²SCAN+rVV10 force constants in VASP, 4 runs (98 to 101 atoms): 666 to 823 s each on 16 vCPUs (AMD EPYC).", "r²SCAN+rVV10 elastic constants in VASP, 6 runs (98 to 101 atoms): 1,010 to 1,615 s each on 16 vCPUs (AMD EPYC, Intel Xeon).", "HSE06 levels in VASP, 4 runs (98 to 101 atoms): 147 to 407 s each on 16 vCPUs (AMD EPYC, Intel Xeon).", "r²SCAN optical spectrum in VASP, 4 runs (98 to 101 atoms): 749 to 807 s each on 16 vCPUs (AMD EPYC, Intel Xeon)."]}